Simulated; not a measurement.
{"formula": "Y2RuZn", "space_group": "P4/mmm", "property": "relaxed structure and formation energy", "method": {"name": "r²SCAN", "program": "dft", "known_error": "On alloys and other crystals with few anions or none in our tests, it missed measured formation enthalpies by 0.05 eV per atom and volumes by 1.5% on average. Its competing phases and elements may have used any of our builds. Put on one zero, their energies agreed within 0.13 meV per atom in nine of ten, but about one magnetic run in fifty ended in another state."}, "notes": ["A learned potential took the relaxation's first steps, and DFT finished it. No distortion of lower symmetry was looked for, except any that an order of spins or orbitals brings, so the crystal may be unstable against one.", "The hull is built from a list of measured and predicted phases of these elements, in the same method. Most of those were relaxed by a learned potential and then loosely by DFT, which in a few left the potential's cell as it was.", "In our tests the cohesive energies of 22 transition metals missed by 0.4 eV per atom on average, and a compound carries its elements' errors in proportion.", "The states at the Fermi level are averaged over about 0.1 eV.", "The formation energy is relative to hcp Y (ferromagnetic in r²SCAN, unlike the real metal; the moments lower that metal by about 40 meV per Y atom), hcp Ru and hcp Zn."], "values": {"formation_energy_eV_per_atom": -0.351, "energy_above_hull_meV_per_atom": 45, "cohesive_energy_eV_per_atom": 4.35, "band_gap_eV": 0.0, "states_at_fermi_level_per_eV_per_atom": 0.65, "unenhanced_sommerfeld_coefficient_mJ_per_K2_per_mol_of_atoms": 1.53, "density_g_per_cm3": 6.86, "volume_Å3_per_atom": 20.84, "magnetic_order": "none", "dimensions_of_bonding": 3, "is_polar": false, "nearest_neighbours_Å": {"Y–Ru": 3.0, "Y–Zn": 3.0}, "neighbours": {"Y": "4 Ru at 3.00 Å, 4 Zn at 3.00 Å and 6 Y (4 at 3.45 and 2 at 3.50 Å)", "Ru": "8 Y at 3.00 Å, 4 Zn at 3.45 Å and 2 Ru at 3.50 Å", "Zn": "8 Y at 3.00 Å and 4 Ru at 3.45 Å"}, "shortest_distances_of_other_pairs_Å": {"Zn–Zn": 3.5}, "lowest_mixture_of_other_formulas": [{"formula": "Y3RuZn2", "space_group": "Cmmm", "share_of_atoms": 0.5, "formation_energy_eV_per_atom": -0.401, "structure_is_by_analogy": true}, {"formula": "Y3Ru2Zn", "space_group": "P4/mmm", "share_of_atoms": 0.5, "formation_energy_eV_per_atom": -0.371, "structure_is_from": "OQMD"}], "energy_above_that_mixture_meV_per_atom": 34}, "structure": {"cell": {"a": 4.877, "c": 3.505}, "sites": [["Y", "2e", 0, 0.5, 0.5], ["Ru", "1a", 0, 0, 0], ["Zn", "1c", 0.5, 0.5, 0]], "relaxed_in": "r²SCAN", "before_relaxation": {"source": "a calculated one from the Open Quantum Materials Database", "space_group": "P4/mmm", "cell": {"a": 4.898, "c": 3.513}, "sites": [["Y", "2e", 0, 0.5, 0.5], ["Ru", "1a", 0, 0, 0], ["Zn", "1c", 0.5, 0.5, 0]]}}, "notes_on_the_results": {"notes": ["The crystal lies 45 meV per atom above another structure of this formula, one from OQMD in space group P4/mmm too but with its atoms arranged differently. That structure has a formation energy of −0.396 eV per atom and 21.2 Å³ per atom, and is listed with 4 atoms in its primitive cell. On its own mesh of k-points, that structure's gap is zero in r²SCAN.", "No lower state came from starting with parallel or opposed spins."]}, "run_times": {"relaxation_and_ground_state": ["The learned potential PET-MAD, first guess at the structure, which DFT may not use (4 atoms): 14 s on 4 vCPUs (Intel Xeon).", "r²SCAN single point, 11 runs: from 3 s (4 atoms, 384 k-points, light settings) to 10 s (4 atoms, 175 k-points, spin-polarised) on 4 vCPUs, summing to 65 s.", "r²SCAN relaxation (4 atoms, 448 k-points, 5 steps): 6 s on 4 vCPUs (AMD EPYC).", "r²SCAN relaxation (4 atoms, 2,560 k-points, 4 steps): 13 s on 16 vCPUs (Intel Xeon).", "r²SCAN single point with band energies (4 atoms, 504 k-points, bands at 249 k-points): 13 s on 4 vCPUs (Intel Xeon).", "Together these used 10 vCPU-minutes."]}}